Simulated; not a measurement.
{"formula": "LuWO4", "space_group": "I4_1/a", "property": "altermagnetism and spin splitting", "method": {"name": "r²SCAN+U (U = 3 eV on W)", "program": "dft", "known_error": "Its classing of a given order agreed with a second analysis for all 137 antiferromagnets in our tests, so it is as sure as the calculated order and structure."}, "notes": ["These values belong to the calculated collinear order, which may well not be the real one, and another order would have others.", "The values leave out spin–orbit coupling.", "The remaining notes are on the crystal's structure and ground state.", "The gap in r²SCAN+U may be too narrow, but a U on Mo or W can also open a gap in a crystal that is really a metal.", "The magnetic orders were compared without spin–orbit coupling, which is strong on W, and can change which is lowest.", "r²SCAN+U can choose the wrong magnetic order, or give one to a crystal that really has none.", "A U can give moments to a compound with one d electron that really has none, as it does the metal SrVO₃, and VO₂, whose ions really pair."], "caution": "The crystal's structure or ground state is in some doubt; see the notes after the results.", "values": {"is_altermagnet": false, "largest_spin_moment_within_a_sphere_μB": 0.39}, "structure": {"origin_choice": 2, "cell": {"a": 5.154, "c": 10.831}, "sites": [["Lu", "4a", 0, 0.25, 0.125], ["W", "4b", 0, 0.25, 0.625], ["O", "16f", 0.1808, 0.0095, 0.2913]], "relaxed_in": "r²SCAN+U (U = 3 eV on W)", "starting_structure": "a calculated one from the Alexandria database"}, "ground_state": {"method": "r²SCAN+U", "program": "dft", "energy_above_hull_meV_per_atom": 38, "magnetic_order": "antiferromagnetic"}, "notes_on_the_results": {"notes": ["In the calculated order, spins are opposed in 1/4 of the W–W pairs at 3.74 Å and in half at 5.15 Å. The real crystal's pattern can be another.", "It isn't an altermagnet, since a translation takes one spin's atoms to the other's, which makes the two spins' bands the same at every k-point. None of the orders that were searched is one.", "The remaining notes are on the crystal's structure and ground state.", "Another structure of this formula, one from the Materials Project in space group P2/c, lies 29 meV per atom below the crystal."]}}